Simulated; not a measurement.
{"formula": "Rb2Al2Sb3", "space_group": "C2/m", "property": "lattice thermal conductivity", "of": {"temperature_K": 300}, "method": {"name": "the phonons' Boltzmann equation with three-phonon, four-phonon and isotope scattering but none by electrons, and wave-like tunnelling between branches, on forces from r²SCAN+rVV10", "program": "The DFT code, phono3py 4.13 and FourPhonon 1.3, with our own scripts for the force constants", "known_error": "In our test on six metals, against the lattice's part in published calculations that have the electrons' scattering, three came within 15% and three were about 2 to 4 times too high, and four carbides and nitrides that we checked for their high values were 4 to 9 times too high."}, "notes": ["The crystal is taken as perfectly ordered, and any mixing of its elements on one kind of site, as in a solid solution, would usually lower the conductivity, and greatly if their masses differ widely.", "The conductivity is a mean over directions, for the perfect lattice as it is at 0 K, whether or not that survives to this temperature.", "The force constants were fitted to the forces in 100 randomly displaced supercells, without the long-range forces of Born charges, which need a gap.", "The strongest bonds set the cubic forces' share, which says little of a loosely held atom.", "The carriers' medians are weighted by the heat that each mode carries, and that of the free path needn't be the product of the other two. These medians follow whichever modes still carry the heat, so more scattering can raise them.", "Branches are counted from the lowest at each wavevector.", "The phonons' mesh has 510 wavevectors, and a listed mode's share of the heat is that of all its equivalent wavevectors together. The modes nearest Γ also stand for the longer waves that the mesh misses, so their shares, and those of the lowest frequencies, depend on the mesh.", "Tunnelling between branches is in the conductivity, and is left out of the shares of the heat and of the medians.", "An element's sites are numbered in the order in which the structure lists them.", "The heat capacity and the diffusivity too are the vibrations' alone.", "The supercells' electrons are smeared by 0.2 eV, which weakens any anomaly that comes from the Fermi surface.", "Wavevectors q are in the reciprocal axes of the conventional cell.", "The values leave out spin–orbit coupling."], "structure": {"cell": {"a": 19.373, "b": 4.554, "c": 13.073, "beta": 124.67}, "sites": [["Rb", "4i", 0.1254, 0, 0.4792], ["Rb", "4i", 0.235, 0, 0.8454], ["Al", "4i", 0.0772, 0, 0.1362], ["Al", "4i", 0.4794, 0, 0.2089], ["Sb", "4i", 0.0894, 0, 0.9376], ["Sb", "4i", 0.3605, 0, 0.7265], ["Sb", "4i", 0.4357, 0, 0.3709]], "relaxed_in": "r²SCAN+rVV10", "starting_structure": "a calculated one from the Alexandria database"}, "values": {"conductivity_W_per_m_K": 0.67, "conductivity_by_axis_W_per_m_K": {"a": 0.6, "b": 0.75, "c": 0.77}, "principal_conductivities_W_per_m_K": [0.49, 0.75, 0.78], "isotopically_pure_conductivity_W_per_m_K": 0.67, "conductivity_in_100_nm_grains_W_per_m_K": 0.57, "conductivity_by_axis_within_one_100_nm_grain_W_per_m_K": {"a": 0.52, "b": 0.65, "c": 0.64}, "frequency_below_which_heat_is_carried_in_100_nm_grains_cm-1": {"50%": 41, "90%": 89}, "percent_of_heat_by_the_lowest_three_branches_in_100_nm_grains": 45, "lattice_thermal_diffusivity_mm2_per_s": 0.57, "isochoric_heat_capacity_MJ_per_m3_K": 1.17, "heat_carriers": {"median_free_path_nm": 6.3, "median_speed_km_per_s": 1.4, "median_lifetime_ps": 4.5, "percent_of_heat_capacity_that_carries_half_the_heat": 1.4}, "frequency_below_which_heat_is_carried_cm-1": {"50%": 32, "90%": 85}, "percent_of_heat_by_frequency_cm-1": {"0 to 20": 27, "20 to 30": 22, "30 to 40": 9, "40 to 50": 12, "50 to 60": 10, "60 to 70": 4, "70 to 80": 4, "80 to 90": 4, "90 to 100": 3, "over 100": 5}, "percent_of_heat_by_branch": {"1": 13, "2": 17, "3": 24, "4": 6, "5": 5, "6": 6, "7 to 42": 28}, "modes_that_carry_the_most_heat": [{"branch": 3, "at": "q = (0, 0, 1/5)", "equivalent_wavevectors": 2, "frequency_cm-1": 20, "speed_km_per_s": 3.4, "lifetime_ps": 39, "percent_of_heat": 6.1}, {"branch": 3, "at": "q = (0, 1/17, 0)", "equivalent_wavevectors": 2, "frequency_cm-1": 13, "speed_km_per_s": 3.0, "lifetime_ps": 65, "percent_of_heat": 5.1}, {"branch": 2, "at": "q = (1/3, 0, −1/5)", "equivalent_wavevectors": 2, "frequency_cm-1": 12, "speed_km_per_s": 2.0, "lifetime_ps": 47, "percent_of_heat": 2.5}, {"branch": 3, "at": "q = (1/3, 0, −1/5)", "equivalent_wavevectors": 2, "frequency_cm-1": 23, "speed_km_per_s": 3.8, "lifetime_ps": 13, "percent_of_heat": 2.4}, {"branch": 2, "at": "q = (1/3, 1/17, −1/5)", "equivalent_wavevectors": 4, "frequency_cm-1": 14, "speed_km_per_s": 1.9, "lifetime_ps": 24, "percent_of_heat": 1.8}, {"branch": 3, "at": "q = (1/3, 0, 0)", "equivalent_wavevectors": 2, "frequency_cm-1": 21, "speed_km_per_s": 2.9, "lifetime_ps": 14, "percent_of_heat": 1.6}, {"branch": 3, "at": "q = (0, 1/17, 1/5)", "equivalent_wavevectors": 4, "frequency_cm-1": 25, "speed_km_per_s": 3.0, "lifetime_ps": 7.5, "percent_of_heat": 1.4}, {"branch": 2, "at": "q = (0, 1/17, 1/5)", "equivalent_wavevectors": 4, "frequency_cm-1": 14, "speed_km_per_s": 2.0, "lifetime_ps": 16, "percent_of_heat": 1.4}], "heat_capacity_weighted_anharmonic_linewidth_percent_of_frequency": 4.0, "cubic_forces_at_classical_thermal_displacements_percent_of_harmonic": 24, "four_phonon_percent_of_heat_carrying_phonons_scattering": 14, "tunnelling_percent_of_conductivity": 21}, "ground_state": {"method": "r²SCAN+rVV10", "program": "dft", "energy_above_hull_meV_per_atom": 56, "magnetic_order": "none"}, "notes_on_the_results": {"notes": ["The direction of the lowest principal value lies 5° from the normal to b and c.", "In r²SCAN+rVV10 the crystal has no gap, or one of under 0.1 eV. Heat that electrons carry, which is most of a good metal's, is left out, and so is their scattering of phonons. In our test, InAs, InSb and black phosphorus, whose calculated gaps are under 0.1 eV, came within 13% of their measured conductivities. Cu, TiC and θ-TaN came within 15% of the lattice's part in published calculations that have that scattering, but W was 4 times as high. Al was about 2 to 3.5 times as high as published even without it. TiN, HfN, TaC and NbC, which were checked for their high values, were 4 to 9 times as high as published lattice parts.", "The conductivity would be 17% higher without four-phonon scattering, and 2% lower in the relaxation-time approximation.", "Our own correction for the longest sound waves, which phono3py's mesh samples poorly, gives 11% of the conductivity.", "The grains' walls are taken to scatter every phonon. The conductivity in grains includes 0.14 W/(m K) of tunnelling, which was calculated again with the walls' scattering added to the modes' widths. The values by axis within one grain include tunnelling.", "Tunnelling isn't calculated again for the mean values without four-phonon scattering and with one isotope of each element, but is held at 0.14 W/(m K).", "By the fitted force constants, the lowest optical mode at Γ is 34 cm⁻¹, moving the atoms mostly along b, with 66% of its kinetic energy on Sb (50% on Sb3) and 31% on Rb (26% on Rb2); and the lowest mode of the waves that double the cell, at q = (1, 0, 1/2), is 16 cm⁻¹, moving the atoms mostly along b, with 70% of its kinetic energy on Sb (24% on Sb2 and 23% on Sb1) and 21% on Rb (15% on Rb2). Under 40 cm⁻¹ the fit can be off by tens of cm⁻¹, and can hide a weak instability. A mode can be low because its atoms are heavy, so these shares needn't show which atom is held most loosely.", "A separate calculation of its harmonic spectrum, by frozen waves, found no imaginary mode at its own wavevectors."]}, "run_times": {"this_property": ["Drawing of randomly displaced supercells: 2 s on 4 vCPUs (AMD EPYC).", "r²SCAN+rVV10 single point, 104 runs: from 15 s (42 atoms, 12 k-points) to 5.1 min (70 atoms, 18 k-points) on 16 vCPUs, summing to 1.7 h.", "phono3py and FourPhonon, phonon Boltzmann transport with three-phonon scattering and randomly sampled four-phonon processes, after a fit of force constants to given forces (14 atoms, 510 three-phonon q-points): 4.4 min on 16 vCPUs (AMD EPYC).", "Together these used 28 vCPU-hours."]}}